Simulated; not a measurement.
{"formula": "Ca2Cu3Zn4Al", "space_group": "P-4m2", "property": "electric field gradients and quadrupole couplings", "method": {"name": "r²SCAN", "program": "dft", "known_error": "In our tests on 74 crystals, 83 quadrupole couplings of various elements lay typically 10% from the measured ones, and within 25% four times in five, though small ones can be far off."}, "notes": ["The gradients are for atoms at rest. Vzz is the tensor's principal value of largest size. A coupling is the size of eQVzz/h, for the isotope's tabulated quadrupole moment Q (Stone, IAEA, INDC(NDS)-0833, 2021). A site's number counts its element's sites in the structure's order."], "caution": "Some of these results are doubtful; see the notes after them.", "values": {"sites": {"Ca": {"Vzz_1e21_V_per_m2": 1.08, "asymmetry": 0.1, "isotope": "43Ca", "quadrupole_coupling_size_MHz": 1.07, "highest_NQR_line_MHz": 0.228}, "Cu1": {"Vzz_1e21_V_per_m2": 0.58, "asymmetry": 0.0, "Vzz_axis": "along c", "isotope": "63Cu", "quadrupole_coupling_size_MHz": 3.09, "highest_NQR_line_MHz": 1.54}, "Cu2": {"Vzz_1e21_V_per_m2": -1.66, "asymmetry": 0.02, "Vzz_axis": "along c (towards a neighbouring Zn)", "isotope": "63Cu", "quadrupole_coupling_size_MHz": 8.84, "highest_NQR_line_MHz": 4.42}, "Zn1": {"Vzz_1e21_V_per_m2": null}, "Zn2": {"Vzz_1e21_V_per_m2": null}, "Zn3": {"Vzz_1e21_V_per_m2": 1.77, "asymmetry": 0.83, "isotope": "67Zn", "quadrupole_coupling_size_MHz": 5.22, "highest_NQR_line_MHz": 1.42}, "Al": {"Vzz_1e21_V_per_m2": -0.97, "asymmetry": 0.0, "isotope": "27Al", "quadrupole_coupling_size_MHz": 3.45, "highest_NQR_line_MHz": 1.03}}}, "structure": {"cell": {"a": 4.097, "c": 10.54}, "sites": [["Ca", "2g", 0, 0.5, 0.2534], ["Cu", "1a", 0, 0, 0], ["Cu", "2g", 0, 0.5, 0.63], ["Zn", "1c", 0.5, 0.5, 0.5], ["Zn", "1d", 0, 0, 0.5], ["Zn", "2g", 0, 0.5, 0.8602], ["Al", "1b", 0.5, 0.5, 0]], "relaxed_in": "r²SCAN", "starting_structure": "a calculated one from the Alexandria database"}, "ground_state": {"method": "r²SCAN", "program": "dft", "energy_above_hull_meV_per_atom": 86, "magnetic_order": "none"}, "notes_on_the_results": {"notes": ["In 10²¹ V/m², Vzz comes out as +0.36 (asymmetry 0.00) at Zn1 and +0.26 (asymmetry 0.00) at Zn2. That isn't given as a value, since it changes much with the k-points.", "By Löwdin's projections, Cu1's d orbitals hold 9.77 electrons, and dxy + dx²−y² − (dxz + dyz)/2 − dz² is −0.02, with z along the axis of Vzz; Cu2's d orbitals hold 9.81 electrons, and dxy + dx²−y² − (dxz + dyz)/2 − dz² is +0.01, with z along the axis of Vzz. These counts move charge from anions to cations, so they compare only between sites with like neighbours, and to about 0.03 electron. A positive imbalance makes Vzz more positive, but uneven p orbitals, which aren't counted, often outweigh it.", "At Ca, Zn3 and Al, a coarser mesh of k-points may change the gradient by up to a quarter, or by 0.04 × 10²¹ V/m² where it is small.", "Where the asymmetry is near 1, Vzz's sign and axis say little."]}, "run_times": {"this_property": ["r²SCAN single point with electric field gradients (10 atoms, 2,250 k-points): 38 s on 16 vCPUs (Intel Xeon).", "r²SCAN single point with electric field gradients (10 atoms, 1,024 k-points): 81 s on 4 vCPUs (Intel Xeon).", "r²SCAN single point (10 atoms, 486 k-points): 73 s on 4 vCPUs (Intel Xeon).", "Together these used 20 vCPU-minutes."]}}